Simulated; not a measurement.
{"formula": "GeSi3", "space_group": "P-4m2", "property": "a dopant's or impurity's charge states, levels and formation energy", "of": {"defect": "Nb on Ge's site"}, "series": ["Guests on Ge's site in GeSi3 (P-4m2)", "Nb on Ge's site in different crystals"], "results": {"r²SCAN": {"method": {"name": "r²SCAN supercell at one k-point, searched from several starting structures in PBEsol, corrected for its size, and set against HSE06's band edges, with the energies of the states that are stable or nearly so from a larger supercell of 96 atoms at four k-points", "program": "VASP 6.6.1 for the supercells and the alignment of the band edges, and our DFT code for the host's permittivities, gap in HSE06 and competing phases, with our own scripts for the search, the relaxations and the size correction", "known_error": "As it's run here, against 33 measured levels of 4d and 5d metals on a site (21 in Si or Ge), this method was 0.18 eV off on average, or 14% of the gap (35% at worst), and mostly too high, where guessing mid-gap is 26% off. Any that it didn't find in the gap (5) count as at its edge. That passed our mark. For impurities of all sorts it missed our pass mark in Ge, since it lacked over a fifth of the levels and it often mistook the change from one guest to another: 29 levels were 24% of the gap off on average, and mostly too high. The tests of the method as it's run here weren't blind: the calculation, and our rules for which values count, were refined after results on those cases had been seen, though nothing was fitted to them. Formation energies were checked only for 8 interstitial 3d metals in Si, and were 0.43 eV (16%) from measured ones on average, and mostly too low.", "formation_energies": "They are VASP's, all shifted by under 0.01 eV, which is our DFT code's difference from it on single points at a charge of 0, each with its own elements. That is because VASP's PAW files here are lighter."}, "values": {"host_band_gap_in_HSE06_eV": 0.92, "stable_charges": [1, 0, -1], "transition_levels": [{"charges": "+1/0", "above_valence_band_eV": 0.32, "below_conduction_band_eV": 0.61}, {"charges": "0/-1", "above_valence_band_eV": 0.52, "below_conduction_band_eV": 0.4}], "formation_energy_with_fermi_level_at_valence_band_top_eV": {"+1": 4.33, "0": 4.65, "-1": 5.17, "-2": 6.71}, "formation_energy_with_fermi_level_in_mid_gap_eV": 4.65, "growth_for_these_energies": {"favours_the_defect": "most", "chemical_potentials_from_elements_at_0_K_eV": {"Nb": -1.6, "Ge": 0.0}, "in_equilibrium_with": ["the phases into which the crystal would decompose, in its place", "elemental Ge", "elemental Si", "solid NbSi₂ from the Materials Project"]}, "unpaired_electrons": {"+1": 0, "0": 1, "-1": 2}, "capture_of_a_carrier": {"check_of_the_relaxation_energy": {"method": "r²SCAN in VASP, on its own structures, corrected for each cell's size", "in_the_first_supercell_at_one_k_point_eV": 0.05, "in_96_atoms_with_four_k_points_eV": 0.05}, "charge_before": -1, "captures": "hole", "zero_phonon_line_eV": 0.52, "relaxation_energy_eV": 0.05, "mean_phonon_energy_meV": null, "huang_rhys_factor": null, "classical_barrier_to_nonradiative_capture_eV": null, "emission_peak_if_radiative_eV": 0.47, "emission_width_at_300_K_eV": 0.12}}, "bader_charges": {"method": "Bader's partition of r²SCAN's density in our DFT code, on VASP's structures and spins, in units of e. They are usually much smaller than formal charges.", "doubt": "For this defect, or for many in silicon, our DFT code warned of the partition, or left some electrons in basins without a nucleus. So all these charges may be far off.", "by_the_cell's_charge": {"+1": {"guest": 0.87, "atom_that_it_replaces": -0.37, "nearest_neighbours": [{"element": "Si", "count": 4, "mean_charge": -0.11, "in_the_perfect_crystal": 0.16}]}, "0": {"guest": 0.86, "atom_that_it_replaces": -0.37, "nearest_neighbours": [{"element": "Si", "count": 4, "mean_charge": -0.11, "in_the_perfect_crystal": 0.16}]}, "−1": {"guest": 0.84, "atom_that_it_replaces": -0.37, "nearest_neighbours": [{"element": "Si", "count": 4, "mean_charge": -0.06, "in_the_perfect_crystal": 0.16}]}}}, "second_code": {"method": "Our DFT code repeated the stable states in r²SCAN as single points on VASP's structures and spins, with its own PAW files and its own energies of the elements. It then searched each for a lower electronic state, with the spin free and the atoms held. The structures, the band edges, any change in a larger supercell and any hydrogen-like estimate are taken from the first calculation, so those aren't checked.", "levels_above_valence_band": {"(+1/0)": {"VASP_eV": 0.32, "dft_eV": 0.32, "difference_as_percent_of_the_gap": 0.1}, "(0/−1)": {"VASP_eV": 0.52, "dft_eV": 0.51, "difference_as_percent_of_the_gap": -0.8}}, "formation_energy_from_the_elements_in_mid_gap": {"VASP_eV": 3.04, "dft_eV": 3.05, "difference_as_percent": 0.1}, "search_by_charge": {"+1": "It found no state more than 0.05 eV lower.", "0": "It found no state more than 0.05 eV lower.", "−1": "It found no state more than 0.05 eV lower."}}, "g0w0": {"method": "Our DFT code ran G₀W₀ from r²SCAN, without spin–orbit coupling, on the host's own cell, with a k-mesh of 4×4×3, and on the defect's closed shells, with the supercell's 48 sites and one k-point. A closed shell's quasiparticle gives the level with the atoms held, and our own code corrects that for the cell's size, taking its charge as a point. VASP's energy of the relaxation that follows is added where an electron leaves, and subtracted where one arrives. A level that takes several electrons at once is the mean of its steps. These levels weren't converged in the cell's size or checked against measurements, and a d or f level can depend strongly on the functional from which G₀W₀ starts.", "host's_gap_eV": 1.05, "levels": {"(+1/0)": {"r²SCAN's_level_as_percent_of_HSE06's_gap": 34, "G₀W₀'s_level_above_its_valence_band_eV": 0.36, "as_percent_of_its_gap": 34, "steps": [{"from_charge": 1, "to_charge": 0, "G₀W₀'s_level_with_the_atoms_held_eV": 0.71, "r²SCAN's_relaxation_energy_eV": 0.18, "change_in_a_larger_supercell_eV": -0.17}]}}}}, "HSE06": {"method": {"name": "HSE06 supercell at one k-point, with the atoms relaxed from where r²SCAN left them after a search in PBEsol, and corrected for its size, with r²SCAN's changes of energy in a larger supercell of 96 atoms at four k-points", "program": "Our DFT code, after the semilocal runs in VASP 6.6.1, with our own scripts for the search, the relaxations and the size correction", "known_error": "As it's run here, against 33 measured levels of 4d and 5d metals on a site (21 in Si or Ge), this method was 0.12 eV off on average, or 10% of the gap (32% at worst), and mostly too high, where guessing mid-gap is 26% off. Any that it didn't find in the gap (6) count as at its edge. That passed our mark. For impurities of all sorts it missed our pass mark in Ge, since it lacked over a fifth of the levels and it often mistook the change from one guest to another: 30 levels were 24% of the gap off on average, and mostly too high. The tests of the method as it's run here weren't blind: the calculation, and our rules for which values count, were refined after results on those cases had been seen, though nothing was fitted to them."}, "values": {"host_band_gap_eV": 0.91, "stable_charges": [1, 0, -1], "transition_levels": [{"charges": "+1/0", "above_valence_band_eV": 0.26, "below_conduction_band_eV": 0.65}, {"charges": "0/-1", "above_valence_band_eV": 0.52, "below_conduction_band_eV": 0.4}], "capture_of_a_carrier": {"check_of_the_relaxation_energy": {"method": "r²SCAN in VASP, on its own structures, corrected for each cell's size", "in_the_first_supercell_at_one_k_point_eV": 0.05, "in_96_atoms_with_four_k_points_eV": 0.05}, "charge_before": -1, "captures": "hole", "zero_phonon_line_eV": 0.52, "relaxation_energy_eV": 0.06, "mean_phonon_energy_meV": null, "huang_rhys_factor": null, "classical_barrier_to_nonradiative_capture_eV": null, "emission_peak_if_radiative_eV": 0.46, "emission_width_at_300_K_eV": 0.13}}}, "DD-RSH-CAM": {"method": {"name": "DD-RSH-CAM supercell at one k-point, with the atoms relaxed from where r²SCAN left them after a search in PBEsol, and corrected for its size, with r²SCAN's changes of energy in a larger supercell of 96 atoms at four k-points", "program": "Our DFT code, after the semilocal runs in VASP 6.6.1, with our own scripts for the search, the relaxations and the size correction", "known_error": "As it's run here, against 31 measured levels of 4d and 5d metals on a site (21 in Si or Ge), this method was 0.17 eV off on average, or 13% of the gap (32% at worst), and mostly too high, where guessing mid-gap is 25% off. Any that it didn't find in the gap (6) count as at its edge. That passed our mark. It gave no value for 2 more. For impurities of all sorts it missed our pass mark in Ge, since it lacked over a fifth of the levels and it often mistook the change from one guest to another: 30 levels were 23% of the gap off on average, and mostly too high. The tests of the method as it's run here weren't blind: the calculation, and our rules for which values count, were refined after results on those cases had been seen, though nothing was fitted to them."}, "values": {"host_band_gap_eV": 0.86, "stable_charges": [1, 0, -1], "transition_levels": [{"charges": "+1/0", "above_valence_band_eV": 0.27, "below_conduction_band_eV": 0.6}, {"charges": "0/-1", "above_valence_band_eV": 0.52, "below_conduction_band_eV": 0.35}], "capture_of_a_carrier": {"check_of_the_relaxation_energy": {"method": "r²SCAN in VASP, on its own structures, corrected for each cell's size", "in_the_first_supercell_at_one_k_point_eV": 0.05, "in_96_atoms_with_four_k_points_eV": 0.05}, "charge_before": -1, "captures": "hole", "zero_phonon_line_eV": 0.52, "relaxation_energy_eV": 0.05, "mean_phonon_energy_meV": null, "huang_rhys_factor": null, "classical_barrier_to_nonradiative_capture_eV": null, "emission_peak_if_radiative_eV": 0.47, "emission_width_at_300_K_eV": 0.12}}}}, "agreement": "The functionals r²SCAN, HSE06 and DD-RSH-CAM agree that this defect can turn positive (a donor level) or negative (an acceptor level), and that it is stable at a charge of +1, 0 and −1. A level counts here however deep it is, and needn't dope the crystal. Of the levels that can be compared, (+1/0) differs most: r²SCAN, HSE06 and DD-RSH-CAM put it 35%, 29% and 31% of the way up their gaps, and differ by 6% of the gap. These results aren't independent: the hybrids start from r²SCAN's structures and spins, or from each other's, and try no other charge, and r²SCAN takes HSE06's band edges.", "formation_energy_from_the_elements_in_mid_gap": {"about": "The guest comes from its element at 0 K, and any atom that it replaces returns to its own, so no compound limits their chemical potentials. The Fermi level is in the middle of HSE06's gap, and each method has its own lowest charge there. The elements have r²SCAN's structures and magnetic orders in each method, but for weak moments and moves worth under 0.05 eV, and any change that r²SCAN found in a larger supercell is added in each. Unless it's noted otherwise, the r²SCAN and rev-vdW-DF2 values are VASP's, shifted by our DFT code's difference from it on single points in r²SCAN. The HSE06 value comes from the same code and supercells as its levels, with no dispersion forces. The rev-vdW-DF2 value comes from single points in VASP on r²SCAN's structures and spins, at each charge within 0.5 eV of the lowest in r²SCAN. HSE06's and rev-vdW-DF2's formation energies haven't been checked against measurements. The charge in mid-gap is 0 in r²SCAN, 0 in HSE06, +1 in rev-vdW-DF2. HSE06's value rests on elemental Nb, and a hybrid is poorly suited to a metal with partly filled d bands.", "r²SCAN": {"program": "VASP, shifted towards our DFT code", "charge": 0, "energy_eV": 3.05}, "HSE06": {"program": "our DFT code", "charge": 0, "energy_eV": 3.12, "by_charge_with_fermi_level_at_valence_band_top_eV": {"+1": 2.86, "0": 3.12, "−1": 3.64}}, "rev-vdW-DF2": {"program": "VASP, shifted towards our DFT code", "charge": 1, "energy_eV": 3.06}, "agreement": {"on_the_sign": "they agree", "spread_eV": 0.07, "spread_as_percent_of_the_mean_size": 2}}, "explaining_quantities": {"about": "These are for the first supercell, and the charges that came out stable, except those whose energy is only an estimate. Each functional relaxes from the last one's structure, and stops once it's predicted to gain under 8 meV more (16 in r²SCAN, after its first step), so distances may be a few hundredths of an Å off its own minimum, or still the last one's. One k-point can split bonds that should be equal, by as much as 6% for a soft centre in a narrow gap, and so a splitting of that size doesn't show a real distortion. A guest's move off its site may be false too. Orbitals are Kohn–Sham ones at the supercell's one k-point, which misses the band edges, and count from that functional's own valence-band top with no correction for the cell's charge, so they aren't transition levels. The nearest atoms needn't all be bonded.", "host_band_edges_on_r²SCAN's_structure_with_the_mean_potentials_aligned": {"r²SCAN": {"valence_band_top_eV": 0.0, "conduction_band_bottom_eV": 0.57}, "HSE06": {"valence_band_top_eV": -0.23, "conduction_band_bottom_eV": 0.69}}, "host_static_permittivity_in_r²SCAN_principal_values": [12.4, 12.4, 12.4], "r²SCAN": {"moments_and_shares": "within VASP's atomic spheres", "nearest_atoms_of_the_replaced_atom_Å": {"Si": [2.39, 2.39, 2.4, 2.4]}, "by_charge": {"+1": {"nearest_atoms_Å": {"Si": [2.45, 2.45, 2.46, 2.76]}, "guest_off_its_site_Å": 0.89, "largest_move_of_a_host_atom_Å": 0.53, "the_cell's_moment_μB": 0, "highest_filled_orbital": {"eV": -0.36, "percent_on_the_guest": 11}, "lowest_empty_orbital": {"eV": 0.61, "percent_on_the_guest": 65}}, "0": {"nearest_atoms_Å": {"Si": [2.48, 2.49, 2.5, 2.66]}, "guest_off_its_site_Å": 0.6, "largest_move_of_a_host_atom_Å": 0.35, "the_cell's_moment_μB": 1, "moment_on_the_guest_μB": 0.67, "highest_filled_orbital": {"eV": 0.04, "percent_on_the_guest": 73}, "lowest_empty_orbital": {"eV": 0.72, "percent_on_the_guest": 70}}, "-1": {"nearest_atoms_Å": {"Si": [2.5, 2.5, 2.51, 2.51]}, "guest_off_its_site_Å": 0.02, "largest_move_of_a_host_atom_Å": 0.13, "the_cell's_moment_μB": 2, "moment_on_the_guest_μB": 1.11, "highest_filled_orbital": {"eV": 0.11, "percent_on_the_guest": 72}, "lowest_empty_orbital": {"eV": 1.04, "percent_on_the_guest": 30}}}}, "HSE06": {"moments_and_shares": "Hirshfeld's and Voronoi's, in our DFT code", "nearest_atoms_of_the_replaced_atom_Å": {"Si": [2.39, 2.39, 2.4, 2.4]}, "by_charge": {"+1": {"nearest_atoms_Å": {"Si": [2.45, 2.45, 2.46, 2.76]}, "guest_off_its_site_Å": 0.88, "largest_move_of_a_host_atom_Å": 0.53, "the_cell's_moment_μB": 0, "highest_filled_orbital": {"eV": -0.39, "percent_on_the_guest": 6}, "lowest_empty_orbital": {"eV": 1.04, "percent_on_the_guest": 36}}, "0": {"nearest_atoms_Å": {"Si": [2.46, 2.47, 2.48, 2.64]}, "guest_off_its_site_Å": 0.57, "largest_move_of_a_host_atom_Å": 0.35, "the_cell's_moment_μB": 1, "moment_on_the_guest_μB": 0.8, "highest_filled_orbital": {"eV": -0.13, "percent_on_the_guest": 49}, "lowest_empty_orbital": {"eV": 1.2, "percent_on_the_guest": 36}}, "-1": {"nearest_atoms_Å": {"Si": [2.49, 2.49, 2.5, 2.5]}, "guest_off_its_site_Å": 0.03, "largest_move_of_a_host_atom_Å": 0.13, "the_cell's_moment_μB": 2, "moment_on_the_guest_μB": 1.39, "highest_filled_orbital": {"eV": 0.03, "percent_on_the_guest": 50}, "lowest_empty_orbital": {"eV": 1.42, "percent_on_the_guest": 11}}}}, "DD-RSH-CAM": {"moments_and_shares": "Hirshfeld's and Voronoi's, in our DFT code", "nearest_atoms_of_the_replaced_atom_Å": {"Si": [2.39, 2.39, 2.4, 2.4]}, "by_charge": {"+1": {"nearest_atoms_Å": {"Si": [2.44, 2.45, 2.46, 2.75]}, "guest_off_its_site_Å": 0.89, "largest_move_of_a_host_atom_Å": 0.54, "the_cell's_moment_μB": 0, "highest_filled_orbital": {"eV": -0.39, "percent_on_the_guest": 6}, "lowest_empty_orbital": {"eV": 1.0, "percent_on_the_guest": 34}}, "0": {"nearest_atoms_Å": {"Si": [2.46, 2.46, 2.47, 2.63]}, "guest_off_its_site_Å": 0.59, "largest_move_of_a_host_atom_Å": 0.37, "the_cell's_moment_μB": 1, "moment_on_the_guest_μB": 0.81, "highest_filled_orbital": {"eV": -0.16, "percent_on_the_guest": 46}, "lowest_empty_orbital": {"eV": 1.15, "percent_on_the_guest": 34}}, "-1": {"nearest_atoms_Å": {"Si": [2.48, 2.48, 2.49, 2.49]}, "guest_off_its_site_Å": 0.03, "largest_move_of_a_host_atom_Å": 0.12, "the_cell's_moment_μB": 2, "moment_on_the_guest_μB": 1.39, "highest_filled_orbital": {"eV": -0.03, "percent_on_the_guest": 49}, "lowest_empty_orbital": {"eV": 1.33, "percent_on_the_guest": 10}}}}}, "structure": {"host": {"relaxed_in": "r²SCAN", "relaxed_by": "our DFT code", "cell": {"a": 3.886, "c": 5.493}, "sites": [["Ge", "1a", 0, 0, 0], ["Si", "1c", 0.5, 0.5, 0.5], ["Si", "2g", 0, 0.5, 0.2549]], "starting_structure": "an ordered model of a disordered alloy, made by putting other elements into a structure from the Materials Project or the Crystallography Open Database and relaxing it with the learned potential PET-OMat"}, "defect_in_r²SCAN": {"supercell_vectors_Å": [[-3.886, -7.771, -5.493], [3.886, -7.771, 5.493], [-7.771, 3.886, 5.493]], "the_16_nearest_atoms_from_the_guest_by_charge_Å": {"+1": [["Si", -0.89, -2.11, 0.86], ["Si", -0.87, 2.11, 0.88], ["Si", 1.18, 0.0, -2.16], ["Si", -2.22, -0.02, -1.65], ["Ge", 3.06, 0.01, -0.51], ["Si", 1.19, -1.92, 2.15], ["Si", 1.19, 1.93, 2.16], ["Si", 1.22, 0.01, 3.53], ["Si", 3.15, 1.96, 0.86], ["Si", 3.17, -1.95, 0.87], ["Si", -2.74, 1.96, 2.28], ["Si", -2.74, -1.98, 2.29], ["Ge", -0.67, 4.0, -0.56], ["Si", 1.24, -2.01, -3.36], ["Ge", -0.73, -4.01, -0.56], ["Si", 1.28, 2.01, -3.37]], "0": [["Si", 1.44, -0.02, -2.02], ["Si", -0.6, -2.1, 1.19], ["Si", -0.58, 2.11, 1.21], ["Si", -2.15, -0.02, -1.57], ["Ge", 3.21, 0.0, -0.3], ["Si", 1.39, -1.97, 2.47], ["Si", 1.4, 1.99, 2.47], ["Ge", -0.49, 3.93, -0.3], ["Ge", -0.51, -3.94, -0.29], ["Si", 3.31, 1.96, 1.08], ["Si", 3.31, -1.96, 1.09], ["Si", 1.45, 2.0, -3.17], ["Si", 1.44, 0.01, 3.77], ["Si", 1.44, -2.04, -3.17], ["Si", -2.53, 1.95, 2.48], ["Si", -2.54, -2.0, 2.5]], "-1": [["Si", 0.02, 2.01, 1.49], ["Si", 0.01, -2.02, 1.48], ["Si", -2.0, -0.02, -1.52], ["Si", 2.01, -0.02, -1.5], ["Ge", 0.01, 3.84, -0.03], ["Ge", 0.02, -3.87, -0.02], ["Ge", -3.87, -0.03, -0.04], ["Ge", 3.88, 0.0, 0.01], ["Si", -1.94, 1.96, 2.77], ["Si", -1.95, -1.98, 2.78], ["Si", 1.97, -1.98, 2.77], ["Si", 1.97, 1.97, 2.77], ["Si", -1.96, 1.94, -2.8], ["Si", 1.98, 1.94, -2.8], ["Si", -1.96, -1.98, -2.8], ["Si", 1.98, -1.97, -2.8]]}}}, "notes": {"on all the methods": ["Charges from +1 to −3 were calculated, in a supercell of 48 atoms whose images lie 10.3 Å apart. There, at one mean-value k-point, away from Γ, VASP relaxed 55 defect structures with PBEsol, and then, with r²SCAN, the best at each charge that the defect held. A relaxation stops, often at its first step in the second functional, once it is predicted to gain under 4 meV more in the first or 8 meV in the second (16 after its first step), and that gain is counted. One that runs out of steps may have up to 50 meV left. The size correction (after Kumagai and Oba) uses a static permittivity of 12.4. Of the structures in PBEsol, 28 began from random distortions, at charges of +1, 0 and −1. Where PBEsol left other forms near the best there, the lowest few were relaxed in r²SCAN too. Next, three in PBEsol began from the best structure of a nearby charge. Of the forms from PBEsol, the best with the guest on its site was also relaxed in r²SCAN, however high it lay, at +1 and 0. That stage lowered the first supercell's own state by 0.24 eV at +1 and 0.20 eV at 0. Since the first supercell's size can decide between close structures, two more of them, at a charge of 0, were relaxed in r²SCAN in a larger one too. No clearly lower state came of that.", "Only the nearest neighbours are listed, so longer bonds may be left out.", "Every value leaves out spin–orbit coupling, which in r²SCAN narrows the host's gap by 0.04 eV (7%).", "The host was relaxed with its symmetry kept. On a coarser k-mesh that both codes took, VASP's gap with the supercell's PAW files differs from our DFT code's in HSE06 by +0.010 eV (+1.1%), and in DD-RSH-CAM by +0.031 eV (+3.5%).", "DD-RSH-CAM's share of exact exchange comes from the electronic permittivity in r²SCAN, and wasn't made self-consistent. Fitted to the screening in the random-phase approximation on r²SCAN's bands, its inverse range is 1.23 Å⁻¹.", "The search can still miss a lower structure. In 91 settled defects of a random sample, twelve further random starting structures at each charge that they held lowered the least energy at some Fermi level by over 0.1 eV in 11, in r²SCAN's first supercell. The median of those falls was 0.4 eV (17% of the gap), and the largest 1.9 eV. Counting unstable charges too, 27 of 424 states fell by over 0.1 eV. This record's values include no such further random structures.", "At a charge of +1 and 0, the search's last stage replaced its earlier state, for a gain of under 0.5 eV. That earlier state could still be the lower in a larger supercell or a hybrid.", "To scale any error here, 0.1 eV is 11% of this crystal's gap in HSE06. The tests and other runs of ours that the methods' notes cite mostly used earlier builds of the programs."], "on r²SCAN": ["Aligned by the mean electrostatic potential, HSE06's valence-band top lies 0.23 eV below r²SCAN's, and its conduction-band bottom 0.12 eV above r²SCAN's, whose gap is 0.57 eV with the supercell's settings. Unless it is said below, a deep level stays put while those edges move, so its depth changes by that edge's shift.", "With r²SCAN, VASP also relaxed the states that are stable or nearly so in a larger supercell, of 96 atoms whose images lie 13.5 Å apart, and corrected them likewise. That changed their energies by +0.31 eV at +1, +0.14 eV at 0 and +0.17 eV at −1. In that cell they and the perfect crystal were last relaxed with four k-points in place of one, which by itself changed their energies by up to 0.10 eV. The results include those changes, while the structures and the relaxation that follows a capture are the first cell's. Any other charge takes the change of the nearest one that was repeated. Counting from the valence-band top, the first cell alone gave (+1/0) at 0.48 eV; (0/−1) at 0.49 eV. A still larger cell might move (+1/0) and the formation energy by up to as much again, either way.", "At a charge of +1, it has 4 Si at 2.45 to 2.76 Å, where Ge had 4 Si at 2.39 Å, and lies 0.9 Å off the site. At a charge of 0, with one unpaired electron and 80% of the atoms' spin on one Nb, it has 4 Si at 2.48 to 2.66 Å, where Ge had 4 Si at 2.39 Å, and lies 0.6 Å off the site. At a charge of −1, with two unpaired electrons and 81% of the atoms' spin on one Nb, it has 4 Si at 2.50 Å, where Ge had 4 Si at 2.39 Å.", "These energies put the crystal 8 meV per atom above its competing phases of other formulas, which is within the functional's error, so it is taken as level with them, which narrows the chemical potentials' range or fixes them.", "At a charge of −1 the defect can capture a hole from the valence-band top, which frees 0.52 eV. The atoms then move, by 1.2 amu^½ Å in mass-weighted distance, and give 0.05 eV to phonons, so the emission peaks at 0.47 eV. They relax too little within the cell for the phonons' energy to be told from noise, but by a classical estimate the band is 0.12 eV wide at half its height at 300 K. As it came, that energy is 27 meV, for a Huang–Rhys factor of 1.8, which is only for information. The two states' parabolas cross 1.2 eV up, which is the classical barrier to capture without light. Any error in HSE06's gap passes into these energies. The two charges' structures weren't found in matching places and orientations, and copies that are alike in the crystal can differ in energy in this supercell at its one k-point. So the final state was relaxed again from its copy nearest the initial structure, and ended 0.06 eV lower. The forces lead towards that copy, so the relaxation and distance above are to it. This isn't the light of a transition within Nb's own d or f shells, which wasn't calculated. With so little relaxation the barrier can't be told from noise either. In our tests of an earlier version of this method in GaN, emission peaks were 0.15 to 0.9 eV too low, or 4 to 26% of its gap.", "Where Nb has a partly filled d or f shell, its levels are less sure, since r²SCAN misplaces such a shell.", "With the Fermi level at the valence-band top, the formation energy is 8.71 eV at a charge of −3. By these runs that charge is never stable, and in a larger cell the defect may not keep it.", "The charge 0 is stable by only 0.10 eV, which is within this method's error, so it may not be stable at all.", "The chemical potentials rest on energies at 0 K in r²SCAN, by our DFT code, of the elements, the host and any competing phases, each relaxed within its symmetry and searched for lower magnetic states in small cells. Those phases were picked from lists of known and predicted crystals by earlier calculations and learned potentials' estimates, so one may have been missed. Unmeasured cells that seem to be only the host with a little of the guest weren't counted."], "on HSE06": ["Our DFT code then relaxed the perfect cell and five of the defect's structures in HSE06, on the same lattice. The perfect cell's atoms hardly moved. The valence-band top and the gap of 0.91 eV are HSE06's by our DFT code for the crystal's own cell, whose atoms were relaxed likewise, but on a k-mesh and with its symmetry kept. That narrowed the gap by 0.01 eV.", "At each structure's end our DFT code searched for a lower electronic state, with the net spin free. The atoms were held in that search, so it can miss a state that is lower only once they have moved. For the states that count it found none more than 0.03 eV lower.", "With r²SCAN, VASP also relaxed the states that are stable or nearly so in a larger supercell, of 96 atoms whose images lie 13.5 Å apart, and corrected them likewise. That changed their energies by +0.31 eV at +1, +0.14 eV at 0 and +0.17 eV at −1. In that cell they and the perfect crystal were last relaxed with four k-points in place of one, which by itself changed their energies by up to 0.10 eV. HSE06 wasn't run in that cell, and its energies at those charges are given the same changes. A still larger cell might move a level by up to as much again, either way. Any other charge takes the change of the nearest one that was repeated.", "As the Fermi level rises through the gap, the defect's charge goes from +1 to 0, then −1. (+1/0) lies 0.26 eV above the valence-band top and 0.65 eV below the conduction-band bottom. (0/−1) lies 0.52 eV above the valence-band top and 0.40 eV below the conduction-band bottom.", "Counting from the valence-band top, the study from r²SCAN's energies, in HSE06's gap of 0.92 eV on r²SCAN's structure, has (+1/0) at 0.32 eV; (0/−1) at 0.52 eV.", "At a charge of +1, it has 4 Si at 2.45 to 2.76 Å, where Ge had 4 Si at 2.39 Å, and lies 0.9 Å off the site. At a charge of 0, with one unpaired electron and 75% of the atoms' spin on one Nb, it has 4 Si at 2.46 to 2.64 Å, where Ge had 4 Si at 2.39 Å, and lies 0.6 Å off the site. At a charge of −1, with two unpaired electrons and 70% of the atoms' spin on one Nb, it has 4 Si at 2.49 Å, where Ge had 4 Si at 2.39 Å.", "The defect's own relaxation in HSE06 gained 0.01 eV at +1, 0.02 eV at 0, 0.00 eV at −1, 0.00 eV at −2 and 0.01 eV at −3.", "At a charge of −1 the defect can capture a hole from the valence-band top, which frees 0.52 eV. The atoms then move, by 1.4 amu^½ Å in mass-weighted distance, and give 0.06 eV to phonons, so the emission peaks at 0.46 eV. They relax too little within the cell for the phonons' energy to be told from noise, but by a classical estimate the band is 0.13 eV wide at half its height at 300 K. As it came, that energy is 35 meV, for a Huang–Rhys factor of 1.6, which is only for information. The two states' parabolas cross 0.91 eV up, which is the classical barrier to capture without light. Any error in HSE06's gap passes into these energies. The two charges' structures weren't found in matching places and orientations, and copies that are alike in the crystal can differ in energy in this supercell at its one k-point. So the final state was relaxed again from its copy nearest the initial structure, and ended 0.06 eV lower. The forces lead towards that copy, so the relaxation and distance above are to it. This isn't the light of a transition within Nb's own d or f shells, which wasn't calculated. With so little relaxation the barrier can't be told from noise either. This hybrid's light, as it's calculated here, wasn't checked against measurement.", "Where Nb has a partly filled d or f shell, its levels are less sure, since its starting structures and spins come from semilocal functionals, and a hybrid too can misplace such a shell."], "on DD-RSH-CAM": ["Our DFT code then relaxed the perfect cell and five of the defect's structures in DD-RSH-CAM, on the same lattice. The perfect cell's atoms hardly moved. The valence-band top and the gap of 0.86 eV are DD-RSH-CAM's by our DFT code for the crystal's own cell, whose atoms were relaxed likewise, but on a k-mesh and with its symmetry kept. That narrowed the gap by 0.03 eV. DD-RSH-CAM's share of exact exchange falls from 100% at short range to 8% at long range, which is the inverse of the crystal's electronic permittivity, and is half way between at 0.4 Å.", "At each structure's end our DFT code searched for a lower electronic state, with the net spin free. The atoms were held in that search, so it can miss a state that is lower only once they have moved. For the states that count it found none more than 0.03 eV lower.", "With r²SCAN, VASP also relaxed the states that are stable or nearly so in a larger supercell, of 96 atoms whose images lie 13.5 Å apart, and corrected them likewise. That changed their energies by +0.31 eV at +1, +0.14 eV at 0 and +0.17 eV at −1. In that cell they and the perfect crystal were last relaxed with four k-points in place of one, which by itself changed their energies by up to 0.10 eV. DD-RSH-CAM wasn't run in that cell, and its energies at those charges are given the same changes. A still larger cell might move a level by up to as much again, either way. Any other charge takes the change of the nearest one that was repeated.", "As the Fermi level rises through the gap, the defect's charge goes from +1 to 0, then −1. (+1/0) lies 0.27 eV above the valence-band top and 0.60 eV below the conduction-band bottom. (0/−1) lies 0.52 eV above the valence-band top and 0.35 eV below the conduction-band bottom.", "Counting from the valence-band top, the study from r²SCAN's energies, in HSE06's gap of 0.9 eV, has (+1/0) at 0.32 eV; (0/−1) at 0.52 eV. That puts (+1/0) 0.61 eV and (0/−1) 0.40 eV below HSE06's conduction-band bottom.", "At a charge of +1, it has 4 Si at 2.44 to 2.75 Å, where Ge had 4 Si at 2.39 Å, and lies 0.9 Å off the site. At a charge of 0, with one unpaired electron and 74% of the atoms' spin on one Nb, it has 4 Si at 2.46 to 2.63 Å, where Ge had 4 Si at 2.39 Å, and lies 0.6 Å off the site. At a charge of −1, with two unpaired electrons and 69% of the atoms' spin on one Nb, it has 4 Si at 2.49 Å, where Ge had 4 Si at 2.39 Å.", "The defect's own relaxation in DD-RSH-CAM gained 0.01 eV at +1, 0.02 eV at 0, 0.01 eV at −1, 0.01 eV at −2 and 0.01 eV at −3.", "At a charge of −1 the defect can capture a hole from the valence-band top, which frees 0.52 eV. The atoms then move, by 6.8 amu^½ Å in mass-weighted distance, and give 0.05 eV to phonons, so the emission peaks at 0.47 eV. They relax too little within the cell for the phonons' energy to be told from noise, but by a classical estimate the band is 0.12 eV wide at half its height at 300 K. As it came, that energy is 40 meV, for a Huang–Rhys factor of 1.2, which is only for information. The two states' parabolas cross 1.2 eV up, which is the classical barrier to capture without light. Any error in DD-RSH-CAM's gap passes into these energies. This isn't the light of a transition within Nb's own d or f shells, which wasn't calculated. With so little relaxation the barrier can't be told from noise either. This hybrid's light, as it's calculated here, wasn't checked against measurement.", "Where Nb has a partly filled d or f shell, its levels are less sure, since its starting structures and spins come from semilocal functionals, and a hybrid too can misplace such a shell."]}, "run_times": ["HSE06 single point, with a search for lower states, in our DFT code, 2 runs (48 atoms): 65 to 555 s each on 8 vCPUs (AMD EPYC, Intel Xeon).", "HSE06 relaxation, with a search for lower states, in our DFT code, 7 runs (48 atoms): 29 to 1,352 s each on 8 vCPUs (AMD EPYC, Intel Xeon).", "HSE06 band edges of the host in our DFT code (4 atoms): 4 s on 16 vCPUs (AMD EPYC).", "HSE06 relaxation of the host's own cell in our DFT code (4 atoms): 11 s on 8 vCPUs (Intel Xeon).", "HSE06 band edges of the host in our DFT code (4 atoms): 14 s on 8 vCPUs (Intel Xeon).", "DD-RSH-CAM single point, with a search for lower states, in our DFT code, 2 runs (48 atoms): 68 to 332 s each on 8 vCPUs (AMD EPYC, Intel Xeon).", "DD-RSH-CAM relaxation, with a search for lower states, in our DFT code, 7 runs (48 atoms): 33 to 435 s each on 8 vCPUs (AMD EPYC, Intel Xeon).", "DD-RSH-CAM band edges of the host in our DFT code (4 atoms): 4 s on 16 vCPUs (AMD EPYC).", "DD-RSH-CAM relaxation of the host's own cell in our DFT code (4 atoms): 11 s on 8 vCPUs (AMD EPYC).", "DD-RSH-CAM band edges of the host in our DFT code (4 atoms): 12 s on 8 vCPUs (Intel Xeon).", "HSE06 single point of a reference in our DFT code, 2 runs (1 to 2 atoms): 16 to 20 s each on 8 vCPUs (AMD EPYC).", "r²SCAN single point, with a search for lower states, in our DFT code, 4 runs (48 atoms): 25 to 41 s each on 8 vCPUs (AMD EPYC, Intel Xeon).", "r²SCAN single point of a reference in our DFT code, 2 runs (1 to 2 atoms): 4 s each on 8 vCPUs (AMD EPYC).", "G₀W₀ of the host in our DFT code (4 atoms): 14 s on 16 vCPUs (Intel Xeon).", "G₀W₀ of a doped supercell in our DFT code (48 atoms): 39 s on 16 vCPUs (AMD EPYC)."]}